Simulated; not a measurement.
{"formula": "NiSnSe4", "space_group": "Imma", "property": "plasma frequency and Fermi velocity", "method": {"name": "r²SCAN", "program": "The DFT code and BoltzTraP2 26.3.1", "known_error": "In our tests on 28 metals, its plasma frequencies missed the measured ones by 13% in the median and were mostly too high, most of all in the magnets Fe and FeSn, at 1.7 and 2.6 times the measured."}, "notes": ["BoltzTraP2 interpolated the bands from 320 irreducible k-points. The sums over the Fermi surface are at 300 K, without spin–orbit coupling. The plasma frequency is Drude's, unscreened. All electrons are taken to have one mean free path λ, which isn't calculated. Correlations that make electrons heavier are left out."], "caution": "Some of these results are doubtful; see the notes after them.", "values": {"plasma_frequency_eV": 0.96, "rms_fermi_velocity_1e5_m_per_s": 2.04, "resistivity_times_mean_free_path_1e-16_ohm_m2": 122, "lowest_plasma_frequency_eV": 0.67, "highest_plasma_frequency_eV": 1.31, "resistivity_times_mean_free_path_along_best_axis_1e-16_ohm_m2": 63.9, "resistivity_times_mean_free_path_along_worst_axis_1e-16_ohm_m2": 244}, "structure": {"cell": {"a": 7.257, "b": 7.698, "c": 10.305}, "sites": [["Ni", "4c", 0.25, 0.25, 0.25], ["Sn", "4a", 0, 0, 0], ["Se", "8h", 0, 0.0414, 0.2582], ["Se", "8i", 0.2404, 0.25, 0.4874]], "relaxed_in": "r²SCAN", "starting_structure": "a calculated one from the Alexandria database"}, "ground_state": {"method": "r²SCAN", "program": "dft", "energy_above_hull_meV_per_atom": 77, "magnetic_order": "none"}, "notes_on_the_results": {"notes": ["The plasma frequency is 1.31 eV along a, 0.75 along c and 0.67 along b, with a root mean square of 0.96. On their own k-mesh, these sums have 0.20 states per eV and atom at the Fermi level.", "The resistivity times λ is 63.9 × 10⁻¹⁶ Ω m² along a, 211 along c and 244 along b, with a harmonic mean of 122.", "In this method it has few carriers, whose number rests on a slight overlap of the bands, so these figures are only rough."]}, "run_times": {"this_property": ["r²SCAN single point with band energies, 5 runs (12 atoms, 192 k-points): from 11 s (bands at 54 k-points) to 39 s (bands at 320 k-points) on 16 vCPUs, summing to 2.0 min.", "BoltzTraP2, band interpolation and Boltzmann transport, 3 runs (12 atoms, 9 bands): from 3 s (54 irreducible k-points) to 4 s (320 irreducible k-points) on 4 vCPUs (AMD EPYC), summing to 10 s.", "Together these used 33 vCPU-minutes."]}}